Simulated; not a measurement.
{"formula": "Pd6Au2In", "space_group": "C2/m", "property": "optical response and colour of a metal", "method": {"name": "r²SCAN", "program": "dft", "known_error": "In our tests on 21 metals, its reflectance near 633 nm missed the measured one by 4 percentage points in the median, but by 19 to 28 in copper, TiN and AuAl₂, and in an earlier test by 38 in VN."}, "notes": ["The spectrum is that of independent particles, without local fields or spin–orbit coupling. The free electrons' damping isn't calculated, but taken as 0.1 eV. The transitions between bands are smeared by 0.1 eV, and their lifetimes, which would smooth peaks and dips, are left out.", "A reflectance is a flat surface's at normal incidence, and the colour is that of its mirror reflection in daylight. They and ε are means over polarisations. The film is free-standing and has that mean ε, and the sunlight is AM1.5G. The sphere is far smaller than the wavelength, and a value for a range is a mean over photon energy.", "r²SCAN puts the filled d bands of Au too high, so any transitions from them begin too low, in a true metal by some tenths of an eV.", "The lowest plasmon is taken as the first energy at which ε₁ rises through zero with an ε₂ under 2, or under 5 if that zero is sharp."], "values": {"unscreened_plasma_energy_of_free_electrons_eV": 4.34, "least_unscreened_plasma_energy_over_polarisations_eV": 3.9, "polarisation_of_plasmon_and_onset": "in the direction in which the crystal conducts best", "lowest_plasmon_eV": null, "interband_onset_eV": null, "reflectance_percent": {"450 nm": 57, "550 nm": 62, "633 nm": 65, "650 nm": 65}, "permittivity_at_633_nm": {"ε1": -9.8, "ε2": 19}, "interband_ε2": {"0.5 eV": 98, "0.75 eV": 60, "1 eV": 46, "1.25 eV": 33, "1.5 eV": 26, "2 eV": 18, "3 eV": 10, "5 eV": 5.3}, "plasmonic_quality_−ε1/ε2_at_633_nm": 0.52, "colour_CIELAB": {"L*": 83, "a*": 0, "b*": 5, "C*": 5}, "sunlight_absorbed_by_an_opaque_piece_percent": 33, "daylight_through_a_10_nm_film_percent": 25, "width_of_hyperbolic_range_eV": 0.0, "absorption_of_a_small_sphere_in_water_um2_per_um3": {"400 to 700 nm": 19, "700 to 1350 nm": 4.1}, "mean_interband_ε2_from_800_to_2500_nm": 48}, "structure": {"cell": {"a": 8.713, "b": 4.082, "c": 8.372, "beta": 105.41}, "sites": [["Pd", "4i", 0.0054, 0, 0.3356], ["Pd", "4i", 0.3365, 0, 0.4442], ["Pd", "4i", 0.3384, 0, 0.1108], ["Au", "4i", 0.3243, 0, 0.7694], ["In", "2a", 0, 0, 0]], "relaxed_in": "r²SCAN", "starting_structure": "a calculated one from the Alexandria database"}, "ground_state": {"method": "r²SCAN", "program": "dft", "energy_above_hull_meV_per_atom": 22, "magnetic_order": "none"}, "notes_on_the_results": {"notes": ["The free electrons' plasma energy is 4.34 eV (4.9 at 15° from c, 4.2 along b and 3.9 at 31° from a). The plasmon is given for light polarised in the direction in which the crystal conducts best. That polarisation's ε₁ first rises through zero at 7.04 eV, but with an ε₂ of 3.5 that is too damped to count as a plasmon. With such a loss a zero counts only if its width is under a fifth of its energy, and this one's width is more than that energy. That polarisation has no plasmon up to 24 eV.", "For light polarised in the direction in which the crystal conducts best, the ε₂ of the transitions between bands is already over 1 at 0.3 eV, the lowest energy that is looked at, so no onset is given.", "At 633 nm, depending on the polarisation, the reflectance runs from 63 to 66%, a contrast of 4 points by the unrounded values.", "The absorption of a small sphere of it in water has no strong, clear peak between 0.5 and 5 eV, but rises to 82 μm² per μm³ by 5 eV. The sphere's plasmon needs ε₁ near −3.5 and a small ε₂.", "From 6.69 eV to 7.42 eV, ε₁ is negative for one polarisation and positive for another. But to count as hyperbolic it has to be larger in size than ε₂ in both, and no such range is 0.05 eV wide. Within that stretch it comes nearest at 7.08 eV, where ε is −0.14 + 3.7i at 37° from c and 0.13 + 3.4i at 21° from a."]}, "run_times": {"this_property": ["r²SCAN single point with independent-particle optics (9 atoms, 480 k-points, 240-point k-mesh for the optics, 155 bands, k·p interpolation between the k-points): 66 s on 16 vCPUs (AMD EPYC)."]}}